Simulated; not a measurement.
{"formula": "Cs2KIrO6", "space_group": "Fm-3m", "property": "lattice thermal conductivity", "of": {"temperature_K": 300}, "method": {"name": "the phonons' Boltzmann equation with three-phonon, four-phonon and isotope scattering, and wave-like tunnelling between branches, on forces from r²SCAN", "program": "The DFT code, phono3py 4.13 and FourPhonon 1.3, with our own scripts for the force constants", "known_error": "In our tests near 300 K, some in PBEsol, crystals that were too anharmonic for this method or had imaginary modes came out at 0.3 to 4 times the measured value."}, "notes": ["The crystal is taken as perfectly ordered, and any mixing of its elements on one kind of site, as in a solid solution, would usually lower the conductivity, and greatly if their masses differ widely.", "Wavevectors q are in the reciprocal axes of the conventional cell.", "The values leave out spin–orbit coupling."], "caution": "Some of these results are doubtful; see the notes after them.", "structure": {"cell": {"a": 8.987}, "sites": [["Cs", "8c", 0.25, 0.25, 0.25], ["K", "4a", 0, 0, 0], ["Ir", "4b", 0.5, 0.5, 0.5], ["O", "24e", 0.2953, 0, 0]], "relaxed_in": "r²SCAN", "starting_structure": "a calculated one from the Alexandria database"}, "values": {"conductivity_W_per_m_K": null}, "ground_state": {"method": "r²SCAN", "program": "dft", "energy_above_hull_meV_per_atom": 49, "magnetic_order": "none"}, "notes_on_the_results": {"notes": ["The conductivity isn't settled, since at 300 K the calculated widths of its phonons are on average 8.2% of their frequencies, and we trust this perturbation theory only up to 8%. Without four-phonon scattering, whose calculated rates are unsure once they are so high, the mean width would be 1.1%. The fitted force constants give no imaginary phonon.", "The solution itself came to 1.45 W/(m K), as a mean over directions. That and the figures below may be far off, and count as no values. In our tests, crystals that were too anharmonic mostly came out at 0.4 to 0.9 times their measured conductivities, but CuI at 4 times. The force constants were fitted to the forces in 52 randomly displaced supercells, with Born charges found by perturbation theory with r²SCAN.", "The heat capacity is 1.86 MJ/(m³ K). In displacements as large as classical thermal motion's, the cubic forces are 18% of the harmonic ones. The strongest bonds set that figure, which says little of a loosely held atom. Over all the modes, most of which carry little heat, the phonons' widths are on average 8.2% of their frequencies, and would be 1.1% without four-phonon scattering. Four-phonon collisions make 26% of the scattering of those that carry the heat.", "Half of the heat is carried by phonons below 39 cm⁻¹, and nine tenths below 84, in a spectrum that reaches 791 and whose widest gap runs from 456 to 616. Half is carried by free paths of over 18 nm, in modes that hold 1.0% of the heat capacity. Half is carried by phonons that are faster than 1.8 km/s, and half by those that live longer than 9.1 ps. These medians follow whichever modes still carry the heat, so more scattering can raise them.", "By frequency, in steps of 25 cm⁻¹ from zero, the shares of the heat are 25, 43, 18, 8, 0, 0, 1, 0 and 0%, with 5% above 225. By branch, counted from the lowest at each wavevector, the first 6 carry 22, 24, 33, 2, 1 and 1%, and the other 24 together 17%.", "These are the 8 modes with the largest shares of the heat on this mesh of 729 wavevectors, each with its number of equivalent wavevectors, its frequency, speed and lifetime, and their joint share: branch 3 at q = (1/9, 1/9, 1/9), ×8, 25 cm⁻¹, 3.3 km/s, 21 ps, 8.4%; branch 3 at q = (2/9, 0, 0), ×6, 30 cm⁻¹, 3.3 km/s, 24 ps, 6.5%; branch 3 at q = (1/3, 1/9, 1/9), ×24, 45 cm⁻¹, 2.6 km/s, 9.2 ps, 4.9%; branch 2 at q = (2/9, 2/9, 0), ×12, 25 cm⁻¹, 1.9 km/s, 27 ps, 4.1%; branch 1 at q = (1/9, 1/9, 1/9), ×8, 15 cm⁻¹, 2.0 km/s, 28 ps, 4.1%; branch 2 at q = (1/9, 1/9, 1/9), ×8, 15 cm⁻¹, 2.0 km/s, 28 ps, 4.1%; branch 3 at q = (2/9, 2/9, 0), ×12, 39 cm⁻¹, 3.0 km/s, 11 ps, 4.0%; branch 2 at q = (1/3, 1/9, 1/9), ×24, 27 cm⁻¹, 1.8 km/s, 12 ps, 3.0%. The modes nearest Γ also stand for the longer waves that the mesh misses, so their shares, and those of the lowest frequencies, depend on the mesh. The four-phonon rates are sampled at random, so the lifetime and share of a mode that is scattered mostly that way can be far off.", "It would be 65% higher without four-phonon scattering, the same with one isotope of each element, and 1% lower by relaxation times, which treat every collision as resisting the flow. The rise without four-phonon scattering is more than those collisions' share suggests, partly since it rests on modes with little other scattering, which are sampled coarsely. Tunnelling between modes gives 11% of it, or 0.16 W/(m K), which is left out of the shares of the heat above. Our own correction for the longest sound waves, which phono3py's mesh samples poorly, gives 12% of the conductivity. In grains of 100 nm, whose walls scatter every phonon, it is 1.17 W/(m K), or 81% as much. That includes 0.16 W/(m K) of tunnelling, which was calculated again with the walls' scattering added to the modes' widths. Of the heat in those grains, tunnelling aside, half is carried below 44 cm⁻¹ and nine tenths below 88, and the lowest three branches carry 74%. Tunnelling isn't calculated again for the mean values without four-phonon scattering and with one isotope of each element, but is held at 0.16 W/(m K).", "By the fitted force constants, the lowest optical mode at Γ is 68 cm⁻¹, with 100% of its kinetic energy on Cs; and the lowest mode of the waves that double the cell, at L, is 50 cm⁻¹, moving the atoms mostly across the wavevector, with 67% of its kinetic energy on Cs, 23% on Ir and 10% on O. A mode can be low because its atoms are heavy, so these shares needn't show which atom is held most loosely.", "At 300 K its phonons are strongly damped. Heat then also shifts their frequencies, which is left out, and can change the value by a third or more.", "A separate calculation of its harmonic spectrum, by frozen waves, found no imaginary mode at its own wavevectors.", "The remaining notes are on the crystal's structure and ground state.", "Another structure of this formula, one from our own calculations in space group Cm, lies 35 meV per atom below the crystal.", "In our tests on compounds of Rh, Ir, Pd, Pt or Au with oxygen or a halogen, so narrow a gap in r²SCAN was typically 45 to 65% narrower than HSE06's, which may itself be too wide."]}, "run_times": {"this_property": ["Drawing of randomly displaced supercells: 1 s on 4 vCPUs (AMD EPYC).", "r²SCAN single point, 42 runs: from 5 s (50 atoms, 6 k-points) to 29 s (50 atoms, 9 k-points) on 16 vCPUs, summing to 7.4 min.", "r²SCAN single point, 14 runs: from 7 s (30 atoms, 12 k-points) to 14 s (40 atoms, 9 k-points) on 4 vCPUs (AMD EPYC), summing to 2.5 min.", "r²SCAN DFPT permittivity and Born charges with their ground state (10 atoms, 6×6×6 k-mesh, further k-points of its own for the field's response): 10 s on 16 vCPUs (Intel Xeon).", "phono3py and FourPhonon, phonon Boltzmann transport with three-phonon scattering and randomly sampled four-phonon processes, after a fit of force constants to given forces (10 atoms, 729 three-phonon q-points): 50 s on 16 vCPUs (Intel Xeon).", "Together these used 2.4 vCPU-hours."]}}